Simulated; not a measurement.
{"formula": "LuTa7O19", "space_group": "P-6c2", "property": "band gap", "method": {"name": "HSE06, without phonons or spin–orbit coupling, but for the values that name the coupling", "program": "dft"}, "notes": ["The change that spin–orbit coupling makes to the gap is from HSE06 made self-consistent with it.", "HSE06's band edges weren't searched for again with the coupling, so its gap with that may really be narrower."], "caution": "The crystal's structure or ground state is in some doubt; see the notes after the results.", "values": {"band_gap_eV": 4.85, "gap_type": "indirect, but nearly direct", "valence_top_at": "Γ", "conduction_bottom_at": "K", "least_direct_gap_eV": 4.87, "least_direct_gap_at": "K", "band_gap_with_spin_orbit_eV": 4.67, "gap_type_with_spin_orbit": "indirect", "least_direct_gap_with_spin_orbit_eV": 4.77}, "structure": {"cell": {"a": 6.202, "c": 19.881}, "sites": [["Lu", "2a", 0, 0, 0], ["Ta", "2c", "1/3", "2/3", 0], ["Ta", "12l", 0.0268, 0.333, 0.1556], ["O", "4g", 0, 0, 0.1314], ["O", "4h", "1/3", "2/3", 0.1654], ["O", "6k", 0.0457, 0.2909, 0.25], ["O", "12l", 0.0963, 0.3742, 0.0554], ["O", "12l", 0.4206, 0.0869, 0.6531]], "relaxed_in": "r²SCAN", "starting_structure": "a calculated one from the Materials Project"}, "ground_state": {"method": "r²SCAN", "program": "dft", "energy_above_hull_meV_per_atom": 5, "band_gap_eV": 3.81, "band_gap_with_spin_orbit_eV": 3.64, "magnetic_order": "none"}, "notes_on_the_results": {"notes": ["The remaining notes are on the crystal's structure and ground state.", "The ground state's band edges weren't searched for again with spin–orbit coupling, so its gap with that may be too wide."], "on_the_method": {"known_error": "In our tests on 35 oxides of early transition metals to which it gave over 4 eV, HSE06's gap was always wider than the measured one, mostly an edge of absorption, by 1.0 eV on average."}}, "run_times": {"this_property": ["HSE06 single point with band energies (54 atoms, 9 k-points, bands at 5 k-points): 3.2 min on 32 vCPUs (Intel Xeon).", "HSE06 single point (54 atoms, 9 k-points): 32 s on 16 vCPUs (AMD EPYC).", "HSE06+SOC single point (54 atoms, 9 k-points): 4.6 min on 32 vCPUs (AMD EPYC).", "Together these used 4.3 vCPU-hours."]}}